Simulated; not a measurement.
{"formula": "BaSnOS", "space_group": "Pbcm", "property": "effective masses", "method": {"name": "r²SCAN+rVV10 without spin–orbit coupling or phonons, as the bare bands' conductivity masses, averaged over each edge's carriers at 300 K", "program": "The DFT code and BoltzTraP2 26.3.1", "known_error": "We have no test on bands as narrow as its holes', whose masses depend strongly on the functional, and whose real carriers often hop as small polarons, while in our tests the electrons' masses of 12 semiconductors were 8% off HSE06's."}, "notes": ["A carrier's mass is the harmonic mean over directions.", "The distance to the next band is the least at one k-point, among the states within 0.1 eV of the edge.", "Coordinates of k are in the reciprocal axes of the conventional cell.", "The remaining notes are on the crystal's structure and ground state.", "The gap in r²SCAN+rVV10 is typically 20 to 30% too narrow, by our tests."], "values": {"electron_mass_mₑ": 1.3, "electron_masses_by_direction_mₑ": {"along b": 0.88, "along c": 1.0, "along a": 4.6}, "electron_density_of_states_mass_mₑ": 1.9, "effective_density_of_conduction_states_at_300_K_per_cm3": 6.5e+19, "conduction_bottom_at": "zone-boundary point k = (0.5, 0, 0)", "distance_to_the_next_conduction_band_eV": 0.03, "hole_mass_mₑ": 4.0, "hole_masses_by_direction_mₑ": {"along b": 3.5, "along a": 4.2, "along c": 4.5}, "hole_density_of_states_mass_mₑ": 5.0, "effective_density_of_valence_states_at_300_K_per_cm3": 2.8e+20, "valence_top_at": "zone-boundary point k = (0.5, 0, 0)", "distance_to_the_next_valence_band_eV": 0.0}, "structure": {"cell": {"a": 5.634, "b": 12.519, "c": 5.863}, "sites": [["Ba", "4d", 0.1821, 0.1056, 0.25], ["Sn", "4d", 0.4049, 0.8324, 0.25], ["O", "4c", 0.4057, 0.25, 0], ["S", "4d", 0.3052, 0.4883, 0.25]], "relaxed_in": "r²SCAN+rVV10", "starting_structure": "a calculated one from the Open Quantum Materials Database"}, "ground_state": {"method": "r²SCAN+rVV10", "program": "dft", "energy_above_hull_meV_per_atom": 65, "magnetic_order": "none"}, "notes_on_the_results": {"notes": ["The remaining notes are on the crystal's structure and ground state.", "The crystal's relaxation began in space group Pbca with 32 atoms in the primitive cell, and ended within 0.03 Å of the higher symmetry of space group Pbcm."]}, "run_times": {"this_property": ["r²SCAN+rVV10 single point with band energies, 6 runs (16 atoms, 24 k-points): from 12 s (bands at 36 k-points) to 43 s (bands at 320 k-points) on 16 vCPUs (AMD EPYC), summing to 2.6 min.", "r²SCAN+rVV10 single point with band energies (16 atoms, 24 k-points, bands at 1 k-point): 11 s on 4 vCPUs (AMD EPYC).", "BoltzTraP2, band interpolation and Boltzmann transport (16 atoms, 10 bands, 670 irreducible k-points): 18 s on 4 vCPUs (AMD EPYC).", "Together these used 44 vCPU-minutes."]}}